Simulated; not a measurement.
{"formula": "Ca2AuSb", "space_group": "Fm-3m", "property": "Mössbauer parameters", "of": {"nucleus": "121Sb"}, "method": {"name": "r²SCAN+rVV10", "program": "dft", "known_error": "In our tests its isomer shifts missed 16 measured ones by 0.5 mm/s on average, and its quadrupole couplings missed 83 measured ones of various elements, three of them Sb's, by 10% in the median."}, "notes": ["The parameters are for atoms at rest. Velocities are for the γ ray of 37.13 keV.", "The isomer shift is against InSb, from the density at the nucleus by a straight line that is fitted to the measured shifts of 16 sites. In our tests that line put InSb itself at +0.47 mm/s, and not at zero. How well it ranks similar crystals hasn't been tested.", "The values leave out spin–orbit coupling.", "The remaining notes are on the crystal's structure and ground state.", "The ground state's two gaps alone don't show whether spin–orbit coupling has inverted the bands.", "Without spin–orbit coupling, a narrow gap in r²SCAN+rVV10 of a compound of Sb, Te, Hg or Tl can be too wide as well as too narrow.", "With spin–orbit coupling a gap in r²SCAN+rVV10 is usually too narrow, unless the bands are inverted, so it needn't be nearer the real one than the gap without."], "values": {"sites": {"Sb": {"isomer_shift_mm_per_s": 0.75, "quadrupole_coupling_mm_per_s": 0}}}, "structure": {"cell": {"a": 7.446}, "sites": [["Ca", "8c", 0.25, 0.25, 0.25], ["Au", "4a", 0, 0, 0], ["Sb", "4b", 0.5, 0.5, 0.5]], "relaxed_in": "r²SCAN+rVV10", "starting_structure": "a calculated one from the Open Quantum Materials Database"}, "ground_state": {"method": "r²SCAN+rVV10", "program": "dft", "energy_above_hull_meV_per_atom": 43, "magnetic_order": "none"}, "notes_on_the_results": {"notes": ["By Löwdin's projections, Sb's valence shell holds 1.59 s and 4.14 p electrons. These counts move charge from anions to cations, so they compare only between sites with like neighbours, and to about 0.03 electron. In a few test crystals an s electron was worth about −19 mm/s of shift, and a p electron +1.", "The remaining notes are on the crystal's structure and ground state.", "Another structure of this formula, one from our own calculations in space group P2_1/m, lies 42 meV per atom below the crystal."]}, "run_times": {"this_property": ["r²SCAN+rVV10 single point with electric field gradients (4 atoms, 7×7×7 k-mesh): 5 s on 4 vCPUs (AMD EPYC).", "r²SCAN+rVV10 single point (4 atoms, 7×7×7 k-mesh): 6 s on 4 vCPUs (AMD EPYC).", "Together these used 44 vCPU-seconds."]}}